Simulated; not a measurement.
{"material": "amorphous Y₀.₈Si₀.₂O₁.₆ on monolayer MoSe₂", "family": "amorphous insulators on monolayer channels", "design": {"channel": "MoSe2", "host": "Y", "guest": "Si", "share": 0.2, "nitrogen": 0}, "what": "band alignment of amorphous Y₀.₈Si₀.₂O₁.₆ and monolayer MoSe₂, as the mean of 16 stacks", "method": "A stack is periodic, with one perfect trigonal prismatic sheet of 12 formula units between the two faces of a film of the insulator. The film was melted and quenched alone by the learned potential PET-MAD, with every mass set to 25 u, and four hydrogens on each face, which extra anions balance (two H₂O in an oxide). Restraints kept it within 21 Å, the anions apart, and each hydrogen on an anion near its face. That potential, with D3's dispersion, laid the sheet on the film and set the stack's height. Then r²SCAN+rVV10 relaxed its atoms for up to about eight steps at Γ, and r²SCAN at one other k-point lined up the sheet and the film's middle by the potentials at their atoms. The insulator's edges are medians over 6 cells of the glass alone, which PET-MAD quenched and r²SCAN relaxed. They are from PBE0 with 1/ε∞ of exact exchange, in one snapshot of PET-MAD's zero-point and 300 K vibrations. The sheet is cut from the 2H crystal, as r²SCAN+rVV10 relaxes that. Its edges are the free sheet's in HSE06, each moved as spin–orbit coupling moves r²SCAN's. The code is our DFT code, but for the crystal, the spin–orbit shifts and the glass's ε∞, which are VASP's. The optical permittivity is from r²SCAN in VASP.", "check_against_measurements": {"summary": "This method failed its check, against 20 barriers for holes by photoemission on MoS₂ and WS₂ of one or more layers. A change of insulator was 1.31 eV off (root mean square), where 0.5 was allowed and predicting no change gives 1.28. The values were 1.0 eV off, and the worst, one each of TiO₂ and ZnO, 2.5 eV. Three changes of channel on silica were 0.95 eV off, against 0.57. Six conduction edges by internal photoemission were from 0.4 eV too low to 1.4 eV too high. These figures are from before hydrogen was tethered to the anions in the melt. The channel's gap, which the barrier for electrons subtracts, is unchecked, as are the density, the permittivity and the bonds.", "properties": {}}, "caveats": ["The barriers rest on the dipoles of the film's faces, which the potential and the assumed amount of hydrogen set, and the standard errors leave that out. The potential feels no long-range field, and nothing keeps a film unpolarised. So a stack's barriers are for the film's middle, between faces whose own can differ by 2 eV. An insulator that is grown on a sheet may meet it quite differently, and its screening of the sheet's gap isn't included.", "A stack has a gap if r²SCAN gives it over 0.3 eV at its one k-point. The others are averaged in, and the mean is unsound if they are the majority.", "By our own rule, a cell is partly crystallised if its cations' strongest Bragg peak is over half a perfect crystal's. Glassy ones have 0.15 to 0.4 of it, and some lie between.", "The hybrid's gaps of these glasses can miss those of real films by about 2 eV either way. Silica's is 9.9 eV against a measured 8.9 (Afanas'ev and Stesmans, 2000).", "The quick quench leaves defects in some films, such as molecules of water, or silicon with under four anions."], "percent_of_stacks_with_a_gap": 100.0, "channel_gap_ev": 1.799, "values": {"electron_barrier_ev": 2.972, "hole_barrier_ev": 1.5, "insulator_gap_ev": 6.271, "density_g_cm3": 4.62, "optical_permittivity": 3.504}, "standard_errors_of_sampling": {"electron_barrier_ev": 0.134, "hole_barrier_ev": 0.094, "insulator_gap_ev": 0.09, "density_g_cm3": 0.052, "optical_permittivity": 0.036}, "standard_deviation_between_stacks_ev": 0.236, "with_the_glass_edges_from": {"r2scan": {"electron_barrier_ev": 2.251, "hole_barrier_ev": 0.309}, "hse06": {"electron_barrier_ev": 2.538, "hole_barrier_ev": 1.041}, "dielectric_dependent_pbe0_at_rest": {"electron_barrier_ev": 2.994, "hole_barrier_ev": 1.629}}, "partly_crystallised_but_counted_with_the_rest": {"stacks": "0 of 16", "cells_of_the_glass": "0 of 6"}, "estimate_for_four_sheets": {"how": "No such stack was calculated. Four free sheets' edges are placed by the potentials at their outermost sheet's atoms, in the monolayer's line-up. They are from a 6×6 k-mesh, which can widen the gap by about 0.1 eV.", "electron_barrier_ev": 3.011, "hole_barrier_ev": 1.721, "channel_gap_ev": 1.539}, "definitions": "The barrier for holes is the channel's valence edge less the insulator's, and that for electrons is the insulator's conduction edge less the channel's. By our own rule, the glass's valence edge passes over one filled level for every 20 anions, which in oxides usually puts it 0.2 to 0.7 eV under the highest, and with nitrogen can put it further. Its conduction edge passes over up to as many empty levels that are spread over fewer than ten atoms.", "run_times": ["r²SCAN and HSE06 on the channel in our DFT code, 2 runs (3 to 12 atoms): 10 to 58 s each on 16 vCPUs (AMD EPYC).", "melt, quench and vibrations of the glass with PET-MAD, 6 runs (104 atoms): 2,905 to 3,006 s each on 4 vCPUs (AMD EPYC).", "r²SCAN relaxation of the glass in our DFT code, 6 runs (104 atoms): 149 to 583 s each on 16 vCPUs (AMD EPYC, Intel Xeon).", "levels of the glass in our DFT code, once with HSE06 and twice with dielectric-dependent PBE0, 6 runs (104 atoms): 224 to 432 s each on 16 vCPUs (AMD EPYC, Intel Xeon).", "melt and quench of the film with PET-MAD, 16 runs (129 atoms): 1,687 to 2,812 s each on 4 vCPUs (AMD EPYC).", "relaxation of the sheet on the film with PET-MAD and D3, 16 runs (165 atoms): 258 to 658 s each on 4 vCPUs (AMD EPYC, Intel Xeon).", "r²SCAN+rVV10 relaxation of the stack in our DFT code, 16 runs (165 atoms): 58 to 245 s each on 16 vCPUs (AMD EPYC, Intel Xeon)."]}